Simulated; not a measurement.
{"film": "amorphous In–Ga–Zn oxide (In:Ga:Zn = 1:3:2)", "defect": "one added H", "method": "Plane-wave PAW DFT in VASP 6.6.1, with the potentials In_d, Ga_d_GW, Zn, O and H, at 450 eV, in a periodic amorphous cell of about 72 metal atoms, made self-consistent at the one k-point (¼, ¼, ¼). Each run begins with a rough one in PBEsol, which in a charged cell gives a BRMIX warning, as it starts from neutral atoms. Every run is a single point at a structure that r²SCAN relaxed in our DFT code, in a cell that a learned potential had quenched. A defect's structure is a minimum from a search about one site. It needn't be the lowest there, nor its charge the stable one. The cell has one defect for about 100 O, and a uniform background cancels any charge. Its O are matched to the perfect film's by the least movement, which also names any vacant site, and a distance from the defect is from the nearest of that site and its H. r²SCAN and LAK are meta-GGAs, and HSE06 is a screened hybrid. A quadrupole coupling, as NMR sees it, is C_Q = eQV_zz/h, where V_zz is the largest principal value in size of the electric field gradient at the nucleus, with the atoms at rest and no spin. η is that tensor's asymmetry, from 0 to 1, and near 1 the sign of C_Q means little. Q is 2.85783 for ²H, −25.58 for ¹⁷O, 772 for ¹¹⁵In, 107 for ⁷¹Ga and 122 for ⁶⁷Zn, in mb (Pyykkö, Mol. Phys. 116, 1328, 2018), the last good to 8%. The cores are frozen, so their polarisation is left out. The atoms described are any H, any hydroxyl's O, the nearest metal to any H on metal and, where electrons are trapped, the nearby metal or pair of metals whose spheres gain most s electrons in r²SCAN. Beside an H, those must also match the metals that hold the electrons in our DFT code. If that leaves no O or no metal, the most changed one is added, which is that within 4 Å whose 1s level the defect moves most, up or down. In, Ga and Zn count as bonded to O within 2.65, 2.35 and 2.5 Å, and to H within 2.45, 2.2 and 2.25, and H to O within 1.3.", "film's_making": "The film is modelled by 8 cubic, periodic and stoichiometric cells of 168 atoms, with no surface and no hydrogen of their own. A learned potential cooled each from a melt, at 10 K/ps from 1,900 to 700 K, at no pressure. r²SCAN relaxed the cells to zero pressure, though a cube keeps a shear stress of about 1 GPa, and aged them: it put a vacancy (neutral, and +2) or a proton at each O, or a hydride beside each metal atom, relaxed, undid that and relaxed again, and kept any form that was over 0.04 eV lower with no O–O or metal–metal bond. A wider search can still find lower ones. A sputtered or ALD film isn't made so, and its structure may differ.", "known_errors": "Against PySCF's r²SCAN with all electrons in 11 small molecules, the gradients at In, Ga and Zn were on average 10 to 12% too small with the usual potentials, and 2 to 4% with semicore ones, which free the next s and p shells. With either they were about 4% too small at O, and 3% too large at H. In four cells of amorphous InGaZnO₄, semicore potentials raised In's by 10%, Ga's by 9% and Zn's by 4%. No value here is corrected for that. In five defects' cells with the usual potentials, a cutoff of 600 eV or four k-points moved an element's in r²SCAN by under 1% on average. No larger cell was tried, and no second code has repeated a film.", "lab_check": "Against seven measured couplings of Zn, Ga and O in crystalline oxides and hydroxides, r²SCAN's median miss was 20%, which misses our bar of 15%, LAK's 20% and HSE06's 18%. r²SCAN's were 20 to 26% too small at three Ga, 43% at the one Zn, and up to 17% too large at three O. With semicore potentials, which we tried afterwards, its median miss was 18%. We found none at In or H, or in a film.", "series": "Quadrupole couplings: added H atoms in amorphous In–Ga–Zn oxide (In:Ga:Zn = 1:3:2)", "cell": {"name": "cell 3, site 72", "atoms_with_no_defect": "In12 Ga36 Zn24 O96", "side_Å": 12.78, "film's_density_g/cm³": 5.48}, "charge": "−1", "hydrogen_is": "a hydroxyl", "atoms_within_4_Å_of_the_defect_or_described_below,_by_their_numbers_in_this_cell,_xyz_in_Å": "H 168: 0.00 0.00 0.00; O 144: 0.67 0.53 0.49; O 161: -1.23 -0.25 -1.21; Zn 70: -0.03 2.38 0.58; In 8: 0.25 0.64 -2.56; In 3: 2.48 -0.42 1.18; Ga 24: -2.08 -1.78 -0.53; O 121: -1.18 -2.39 0.99; O 159: -2.11 2.03 0.71; Ga 22: -2.72 1.06 -0.88; Zn 64: -0.41 -1.76 2.59; O 72: 2.94 -1.49 -0.60; O 81: 0.18 -3.14 -1.25; O 74: 1.37 -1.09 2.94; Ga 45: 0.69 0.81 3.31; O 165: 0.07 2.47 2.53; O 112: -1.07 -0.02 3.41; O 117: -3.56 -0.57 -0.43; Zn 63: -2.36 1.14 2.52; Ga 15: 2.02 -3.02 -0.93; O 75: 2.70 0.56 -2.55; O 104: -0.20 3.66 -0.93; O 80: 2.43 1.24 2.72; O 125: -2.31 2.12 -2.37; O 99: 3.70 1.29 0.50; O 110: 0.14 -1.35 -3.71", "about_this_form": ["A wider search in r²SCAN has since found a lower form at this site and charge.", "In r²SCAN this form's highest filled level lies over the conduction edge or within 0.3 eV of it, so in a larger cell the band may take its electrons.", "Its H is bonded as at charge +1, and metals nearby trap the two further electrons. Except in Ga-rich films with no In, such forms nearly always lie over their site's form at +1 in HSE06, even with the Fermi level at the conduction edge."], "nuclei": [{"nucleus": "²H of atom 168", "is": "a hydroxyl's H", "neighbours_(and_how_many_O_each_metal_has)": "nearest O at 0.982 and 1.74 Å; its O has Zn at 1.98 Å (5 O), In at 2.15 Å (6 O)", "C_Q_MHz": {"r²SCAN": 0.235, "LAK": 0.234, "HSE06": 0.236}, "η": {"r²SCAN": 0.04, "LAK": 0.04, "HSE06": 0.04}}, {"nucleus": "¹⁷O of atom 144", "is": "a hydroxyl's O", "neighbours_(and_how_many_O_each_metal_has)": "Zn at 1.98 Å (5 O), In at 2.15 Å (6 O); H at 0.982 Å", "from_the_defect_Å": 0.98, "in_the_perfect_film": "Zn at 1.93 Å (5 O), In at 2.10 Å (6 O), In at 2.12 Å (6 O)", "moved_from_there_Å": 0.4, "in_the_perfect_film_in_r²SCAN": {"C_Q_MHz": 4.9, "η": 0.03}, "C_Q_MHz": {"r²SCAN": 5.55, "LAK": 5.44, "HSE06": 5.73}, "η": {"r²SCAN": 0.74, "LAK": 0.85, "HSE06": 0.71}}, {"nucleus": "¹¹⁵In of atom 8", "is": "a metal with a share of the trapped electrons", "neighbours": "O at 2.20, 2.30 and 2.45 Å; nearest metal Ga at 3.03 Å", "from_the_defect_Å": 2.65, "in_the_perfect_film": "O at 2.10, 2.17, 2.18, 2.23, 2.30 and 2.34 Å; nearest metal Ga at 3.06 Å", "moved_from_there_Å": 1.45, "s_electrons_gained_in_r²SCAN": 0.38, "in_the_perfect_film_in_r²SCAN": {"C_Q_MHz": 261, "η": 0.62}, "C_Q_MHz": {"r²SCAN": -256, "LAK": -257, "HSE06": -265}, "η": {"r²SCAN": 0.8, "LAK": 0.78, "HSE06": 0.78}}], "other_atoms_within_4_Å": {"columns": "the atom (and its neighbours), its distance from the defect in Å, C_Q in MHz in the perfect film in r²SCAN, the same here in r²SCAN, LAK and HSE06, and η here in r²SCAN", "rows": ["O 161 (InGa2) 1.74 3.15 -3.58 -3.36 -3.72 0.97", "Zn 70 (5 O) 2.45 16.9 -17.3 -17.6 -17.8 0.34", "In 3 (6 O) 2.78 112 -130 -129 -141 0.81", "Ga 24 (4 O) 2.79 28.1 31.3 31.6 32.2 0.46", "O 121 (Ga2Zn) 2.85 6.15 5.58 5.19 5.80 0.47", "O 159 (Ga2Zn2) 3.01 3.06 2.23 2.17 2.29 0.72", "Ga 22 (5 O) 3.05 23.3 19.2 19.2 19.8 0.65", "Zn 64 (4 O) 3.16 18.7 20.4 20.8 20.9 0.93", "O 72 (In2Ga, was In3Ga) 3.34 -2.62 4.58 4.32 4.79 0.74", "O 81 (Ga3, was InGa2) 3.38 -2.76 4.20 3.98 4.34 0.33", "O 74 (InGaZn2) 3.42 1.45 1.17 1.18 1.20 0.76", "Ga 45 (5 O) 3.48 -14.6 -15.5 -15.6 -16.0 0.90", "O 165 (Ga2Zn) 3.53 4.42 4.26 4.08 4.36 0.90", "O 112 (InGaZn2) 3.57 -2.04 -2.29 -2.20 -2.42 0.97", "O 117 (Ga3) 3.63 4.17 3.92 3.55 4.14 0.17", "Zn 63 (4 O) 3.63 17.3 17.8 18.0 18.1 0.58", "Ga 15 (4 O) 3.75 -19.4 20.1 20.3 21.1 0.89", "O 75 (In2GaZn) 3.76 3.14 -2.90 -2.86 -3.10 0.90", "O 104 (Ga2Zn) 3.78 4.82 4.92 4.60 5.13 0.67", "O 80 (InGa2) 3.85 -4.11 -4.09 -3.89 -4.20 0.72", "O 125 (InGa2) 3.93 4.54 4.13 4.00 4.32 0.33", "O 99 (InGa2Zn) 3.95 -2.32 -2.23 -2.19 -2.26 0.39", "O 110 (In2Ga2, was In2Ga) 3.95 4.68 -2.63 -2.50 -2.82 0.27"]}, "run_times": ["r²SCAN ground state, with core levels and field gradients, in VASP, 2 runs (168 to 169 atoms): 577 to 757 s each on 16 vCPUs (AMD EPYC, Intel Xeon).", "LAK ground state, with core levels and field gradients, in VASP (169 atoms): 663 s on 16 vCPUs (Intel Xeon).", "HSE06 ground state, with core levels and field gradients, in VASP (169 atoms): 4,976 s on 16 vCPUs (AMD EPYC)."]}